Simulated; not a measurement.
{"formula": "Ca3AuGa3", "space_group": "C2/m", "property": "Mössbauer parameters", "of": {"nucleus": "197Au"}, "method": {"name": "r²SCAN", "program": "dft", "known_error": "Those of linear gold(I) were 11 to 38% too small, and those of square-planar gold(III) up to 1.9 mm/s off, most of all where the measured one is near zero."}, "notes": ["Spin–orbit coupling is left out, which can move the gradients at and beside Au. In our tests it moved some heavy elements' by next to nothing, and Bi's in Bi₂Se₃ by over half.", "The line was fitted to shifts from −1.47 to +2.45 mm/s, so one outside that range may be further off."], "structure": {"cell": {"a": 10.873, "b": 4.506, "c": 14.684, "beta": 110.17}, "sites": [["Ca", "4i", 0.035, 0, 0.3828], ["Ca", "4i", 0.1074, 0, 0.9241], ["Ca", "4i", 0.2467, 0, 0.2303], ["Au", "4i", 0.2513, 0, 0.6075], ["Ga", "4i", 0.3646, 0, 0.4599], ["Ga", "4i", 0.3998, 0, 0.9227], ["Ga", "4i", 0.4586, 0, 0.7685]], "relaxed_in": "r²SCAN", "starting_structure": "a calculated one from the Alexandria database"}, "values": {"sites": {"Au": {"isomer_shift_mm_per_s": null, "quadrupole_splitting_mm_per_s": 2.06, "Vzz_1e21_V_per_m2": 19.4, "asymmetry": 0.05, "Vzz_axis": "towards a neighbouring Ga"}}}, "ground_state": {"method": "r²SCAN", "program": "dft", "energy_above_hull_meV_per_atom": 38, "magnetic_order": "none"}, "notes_on_the_results": {"notes": ["The parameters are for atoms at rest. Velocities are for the γ ray of 77.3 keV. The splitting has the sign of eQVzz, for the ground level's tabulated quadrupole moment Q of +547 mb (Stone, IAEA, INDC(NDS)-0833, 2021).", "At Au the isomer shift comes out as +4.56 mm/s.", "By Löwdin's projections in the DFT code, Au's d orbitals hold 9.58 electrons, and dxy + dx²−y² − (dxz + dyz)/2 − dz² is −0.03, with z along the axis of Vzz. These counts move charge from anions to cations, so they compare only between sites with like neighbours, and to about 0.03 electron. A positive imbalance makes Vzz more positive, but uneven p orbitals, which aren't counted, often outweigh it.", "The isomer shift is against a source in Pt, from the density at the nucleus by a straight line that is fitted to the measured shifts of 12 sites. It misses those by nearly a fifth of their range, so the shift isn't given as a value."]}, "run_times": {"this_property": ["r²SCAN single point with electric field gradients (14 atoms, 720 k-points): 33 s on 16 vCPUs (Intel Xeon).", "r²SCAN single point with electric field gradients on a coarser k-mesh as a check (14 atoms, 288 k-points): 73 s on 4 vCPUs (Intel Xeon).", "r²SCAN single point (14 atoms, 288 k-points): 19 s on 16 vCPUs (AMD EPYC).", "Together these used 19 vCPU-minutes."]}}